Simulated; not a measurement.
{"formula": "LaRu2Al2B", "space_group": "P4/mmm", "property": "vacancy", "of": {"defect": "B vacancy", "charge": 0}, "method": {"name": "r²SCAN supercell, relaxed in a fixed cell", "program": "dft", "known_error": "In 25 pure metals the vacancy's energy was 0.3 eV from the measured one on average and up to 1.1 eV off; no alloy or metallic compound was checked, and of magnetic compounds only two oxides, whose O vacancies were 0.3 and 0.9 eV too high."}, "notes": ["It is in a supercell of 48 atoms that repeats every 10.2 Å.", "In the compound the chemical potential of B is at most its element's, and wherever it is lower, the vacancy costs less by as much."], "structure": {"cell": {"a": 4.213, "c": 5.68}, "sites": [["La", "1a", 0, 0, 0], ["Ru", "2e", 0, 0.5, 0.5], ["Al", "2h", 0.5, 0.5, 0.2498], ["B", "1b", 0, 0, 0.5]], "relaxed_in": "r²SCAN", "starting_structure": "a measured one from the Crystallography Open Database"}, "values": {"formation_energy_with_its_atom_put_in_its_element_eV": 1.94, "the_same_with_no_atom_moved_eV": 2.4, "element_as": "α-rhombohedral B (space group R-3m)", "change_of_net_moment_muB": 0.0}, "ground_state": {"method": "r²SCAN", "program": "dft", "energy_above_hull_meV_per_atom": 0, "magnetic_order": "none"}, "notes_on_the_results": {"notes": ["Relaxing moves the nearest atoms: 4 Ru by 0.09 Å outwards.", "A learned potential (PET-OMat) gave DFT its first guess, and found no other low minimum by pushing the atoms around this vacancy."]}, "run_times": {"this_property": ["The learned potential PET-OMat, relaxations of a supercell with a vacancy (47 atoms, 1 defect position): 52 s on 16 vCPUs (AMD EPYC).", "r²SCAN relaxation in a fixed cell, 2 runs (3×3×3 k-mesh, 5 steps): 10 s (47 atoms) and 10 s (48 atoms) on 16 vCPUs (AMD EPYC).", "r²SCAN single point, 3 runs (47 atoms): from 16 s (3×3×3 k-mesh, spin-polarised) to 23 s (192 k-points) on 16 vCPUs (AMD EPYC), summing to 57 s.", "r²SCAN single point, 3 runs: from 8 s (6 atoms, 216 k-points) to 33 s (47 atoms, 3×3×3 k-mesh) on 4 vCPUs (Intel Xeon), summing to 60 s.", "Together these used 38 vCPU-minutes.", "Its runs, timed or not, include those on the perfect crystal, but not any shared ones behind its element's energy."]}}